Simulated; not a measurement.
{"film": "amorphous ZrO₂", "guest": "Nb", "method": "Plane-wave PAW DFT in our DFT code, at Γ, in fixed periodic cells with one added atom of the guest. Many starts were proposed by a learned potential, and r²SCAN found every structure here, with a cutoff of 330 eV, coarse grids and a held total spin. Energies are single points at those structures, with a free spin and the program's search for lower electronic states, in r²SCAN, r²SCAN+rVV10 and PBEsol at 570 eV, and in HSE06 and DD-PBE0 at 510 eV. (The cutoffs are smooth, and the program's warnings quote their upper ends, 10% higher.) Another method may prefer another site, spin or path than r²SCAN's. DD-PBE0 is PBE0 with 1/ε∞ of exact exchange, here 0.22. A full shell with a wide gap was tested for a magnetic state only in r²SCAN. There is no spin–orbit coupling, and no thermal or zero-point term. A cell's highest filled and lowest empty Kohn–Sham levels are given where they lie at the guest, shifted for its images, which can put them outside the gap.", "cells": "The film is modelled by 6 periodic cells, with no surface, which were chosen from 12 for a low energy and a wide gap. First the learned potential PET-MAD-S 1.6 quenched them from the melt at a median rate of about 70 K/ps, with springs to keep hot anions from pairing. r²SCAN, in an earlier build of our DFT code, then aged each by keeping whichever of over 100 local disturbances lowered it, and r²SCAN+rVV10 relaxed it to zero stress. This record uses 3 of them.", "check_against_measurements": "We found no measured energy of solution or charge level to check these against. Ten ions' bonds in silica, two silicate glasses and As₂Se₃ were a mean of 3.7% from those in X-ray absorption, and mostly too long, which missed our mark of 3%. The measured ions have compensating charges nearby, which these lack, and six are in a glass of another composition.", "known_errors": "Cells scatter by a median 0.14 eV, and in 10 trials another seed's first search moved the stablest energy by a mean of 0.15 eV (each about 6% of a typical one), and at worst by 0.65 eV. In cells four times as large, 9 energies at charge +1 moved by a mean of 0.02 eV (about 1%), 16 at +2 by 0.10 eV (2%), and 10 at higher charges by 0.25 eV (5%), and at worst by 0.53 eV. About a tenth of charged sites have a potential that is centred away from the guest, and can be further off. VASP's r²SCAN, at the same structures, differed from 21 energies of solution by a mean of 0.04 eV (1.5%). A search twice as hard found a site over 0.1 eV lower for 16 of 81 charges, and ended that much higher for 3. Real films have rarer and deeper sites, and other defects, than a few small cells do, and their density may differ.", "film_alone": {"atoms_in_a_cell": {"O": 72, "Zr": 36}, "density_g_per_cm3": 5.51, "r²SCAN_permittivity_at_Γ_as_a_median_of_three_cells": {"static": 21.48, "optical": 4.61}, "gap_at_Γ_eV": {"r²SCAN": 4.1, "r²SCAN+rVV10": 4.09, "PBEsol": 3.59, "HSE06": 5.17, "DD-PBE0": 5.66}}, "definitions": "An energy of solution is that of moving one atom from its own crystal (bcc Nb, relaxed in each semilocal method on a dense mesh), or from the vacuum, to the lowest site found in a cell. Any electrons go to or from the middle of that method's gap. A real contact sets another Fermi level, and each eV higher adds the charge × 1 eV, so a negative energy needn't mean that the metal dissolves. A charge is the whole cell's, and needn't be the guest's oxidation state. Its images are corrected by Kumagai and Oba's scheme. Charges from 0 to +5 were tried. A learned potential relaxed over 100 starts in a cell, in its voids and its bonds, and at each charge r²SCAN relaxed the lowest few and some others. In cell 1 r²SCAN also started from low sites found there for Au, Ru and Ta. In cell 2 r²SCAN also started from low sites found there for Sc, Mo, Y and Ta. In cell 3 r²SCAN also started from low sites found there for Sn, Cr and W. The guest replaces no atom, so a slow reaction with the film could end lower. A charge has values only if r²SCAN leaves no loose electron, hole or spin in the film in at least half of the cells, though the film's own bonds may take up or give a pair of electrons. A level under 0 or over the gap lies in a band. Two of the film's atoms count as bonded up to 0.33 Å over their covalent radii's sum, unless both are Si, Ge, B or P and they share two or more N, O or C neighbours. A bond is listed as broken or made only if their distance also changes by over 0.5 Å, and a metal's contacts with metals, Si or Ge aren't listed.", "stablest_charge_at_mid-gap": {"r²SCAN": "+5", "r²SCAN+rVV10": "+5", "PBEsol": "+5", "HSE06": "+5", "DD-PBE0": "+5"}, "its_mean_energy_of_solution_eV": {"from_its_crystal": {"r²SCAN": -3.78, "r²SCAN+rVV10": -3.95, "PBEsol": -3.54}, "from_the_free_atom": {"r²SCAN": -10.2, "r²SCAN+rVV10": -10.71, "PBEsol": -11.24, "HSE06": -10.84, "DD-PBE0": -10.76}}, "references'_moments_μB": {"the_free_atom": 5.0}, "mean_charge_levels_over_the_valence_edge_eV": {"r²SCAN": {"+5/+4": 2.56, "+4/+3": 2.68, "+3/+2": 3.08, "+2/+1": 3.41}, "r²SCAN+rVV10": {"+5/+4": 2.53, "+4/+3": 2.67, "+3/+2": 3.06, "+2/+1": 3.38}, "PBEsol": {"+5/+4": 2.39, "+4/+3": 2.41, "+3/+2": 2.68, "+2/+1": 2.95}, "HSE06": {"+5/+4": 3.33, "+4/+3": 3.4, "+3/+2": 3.87, "+2/+1": 4.22}, "DD-PBE0": {"+5/+4": 3.54, "+4/+3": 3.62, "+3/+2": 4.08, "+2/+1": 4.42}}, "methods_agree_on": {"the_stablest_charge": true, "the_sign_from_its_crystal": true, "the_sign_from_the_free_atom": true}, "by_charge": {"+1": {"mean_from_its_crystal_eV": {"r²SCAN": -0.26, "r²SCAN+rVV10": -0.48, "PBEsol": -0.29}, "mean_from_the_free_atom_eV": {"r²SCAN": -6.68, "r²SCAN+rVV10": -7.24, "PBEsol": -8.0, "HSE06": -6.35, "DD-PBE0": -6.41}, "r²SCAN_lowest_sites": {"cell 1": {"from_its_crystal_eV": 0.38, "charge_correction_in_that_eV": 0.1, "film's_bonds_changed": {"broken": {"Zr–O": 4}, "made": {"Zr–O": 4}}, "neighbours_Å": "O 2.09, O 2.15, O 2.20, O 2.22, O 2.24, O 2.33, O 2.46, Zr 2.81", "guest's_Bader_charge_e": 1.66, "cell's_moment_μB": 0, "highest_filled_level": {"over_the_film's_valence_edge_eV": 2.82, "share_on_the_guest": 0.38}, "atoms_within_3.6_Å_of_the_guest_xyz": "O -0.20 -0.80 -1.92; O 1.02 -0.17 1.88; O -1.37 1.19 1.24; O -0.92 1.54 -1.30; O 1.78 0.92 -1.01; O -1.72 -1.27 0.92; O 1.50 -1.88 -0.50; Zr -2.80 0.20 -0.15; Zr -1.01 -0.31 2.75; Zr 2.84 0.97 0.86; Zr 2.10 -0.71 -2.29; Zr -0.06 2.72 1.74; O 1.73 2.78 0.80; Zr 1.00 2.98 -1.24; Zr -1.24 0.63 -3.19"}, "cell 2": {"from_its_crystal_eV": -0.54, "charge_correction_in_that_eV": 0.08, "film's_bonds_changed": {"broken": {"Zr–O": 9}, "made": {"Zr–O": 9}}, "neighbours_Å": "O 2.01, O 2.03, O 2.11, O 2.12, O 2.19, O 2.38", "guest's_Bader_charge_e": 1.83, "cell's_moment_μB": 0, "lowest_empty_level": {"over_the_film's_valence_edge_eV": 3.7, "share_on_the_guest": 0.44}, "atoms_within_3.6_Å_of_the_guest_xyz": "O 0.85 -0.77 1.65; O -1.14 -0.84 -1.45; O 1.25 0.65 -1.57; O -1.29 1.59 -0.54; O -1.87 -0.37 1.08; O 1.24 1.93 0.64; Zr -1.05 -2.11 1.82; Zr -0.30 -2.84 -1.00; Zr 2.44 -0.97 -1.79; Zr -2.81 0.48 -1.41; O -0.71 0.96 3.03; O 0.92 -2.04 -2.62; Zr -0.06 2.74 2.14; O 3.37 -0.99 0.05; Zr 2.40 -2.22 1.34; Zr 2.01 2.63 -1.23; O 0.50 -3.34 1.11"}, "cell 3": {"from_its_crystal_eV": -0.62, "charge_correction_in_that_eV": 0.02, "film's_bonds_changed": {"broken": {"Zr–O": 17}, "made": {"Zr–O": 18}}, "neighbours_Å": "O 2.10, O 2.14, O 2.17, O 2.18, O 2.31, O 2.57", "guest's_Bader_charge_e": 1.66, "cell's_moment_μB": 2.0, "guest's_Hirshfeld_moment_μB": 1.32, "highest_filled_level": {"over_the_film's_valence_edge_eV": 3.1, "share_on_the_guest": 0.47}, "atoms_within_3.6_Å_of_the_guest_xyz": "O 1.80 -0.83 -0.71; O 1.02 0.22 1.87; O -0.11 0.37 -2.14; O -0.50 -1.76 1.18; O -1.62 0.80 1.44; O 0.41 2.49 -0.50; Zr 0.72 -1.77 -2.22; Zr -1.34 2.04 -1.74; Zr -2.33 -1.08 2.04; Zr -0.24 1.44 3.06; O -3.03 0.83 -1.36; Zr -1.23 -3.24 -0.14; Zr 0.91 -1.91 2.87"}}}, "+2": {"mean_from_its_crystal_eV": {"r²SCAN": -1.61, "r²SCAN+rVV10": -1.81, "PBEsol": -1.45}, "mean_from_the_free_atom_eV": {"r²SCAN": -8.03, "r²SCAN+rVV10": -8.57, "PBEsol": -9.15, "HSE06": -7.99, "DD-PBE0": -8.0}, "r²SCAN_lowest_sites": {"cell 1": {"from_its_crystal_eV": -0.89, "charge_correction_in_that_eV": 0.34, "film's_bonds_changed": {"broken": {"Zr–O": 5}, "made": {"Zr–O": 4}}, "neighbours_Å": "O 2.05, O 2.15, O 2.21, O 2.23, O 2.28, O 2.29, O 2.38, Zr 2.82", "guest's_Bader_charge_e": 1.89, "cell's_moment_μB": 1.0, "guest's_Hirshfeld_moment_μB": 0.7, "highest_filled_level": {"over_the_film's_valence_edge_eV": 2.55, "share_on_the_guest": 0.37}, "atoms_within_3.6_Å_of_the_guest_xyz": "O -0.17 -0.68 -1.92; O 1.04 -0.10 1.88; O -1.21 1.36 1.25; O 1.78 0.96 -0.92; O -0.76 1.73 -1.27; O -1.72 -1.12 1.02; O 1.41 -1.85 -0.51; Zr -2.80 0.31 -0.08; Zr -0.99 -0.14 2.83; Zr 2.13 -0.60 -2.29; Zr 2.93 1.06 0.88; O 1.68 2.79 0.76; Zr -1.22 0.77 -3.11; Zr -0.20 -2.76 -2.10; Zr 1.08 3.10 -1.30; Zr -0.01 2.99 1.89"}, "cell 2": {"from_its_crystal_eV": -1.98, "charge_correction_in_that_eV": 0.31, "film's_bonds_changed": {"broken": {"Zr–O": 10}, "made": {"Zr–O": 10}}, "neighbours_Å": "O 2.00, O 2.06, O 2.11, O 2.18, O 2.22, O 2.29", "guest's_Bader_charge_e": 2.02, "cell's_moment_μB": 1.0, "guest's_Hirshfeld_moment_μB": 0.68, "highest_filled_level": {"over_the_film's_valence_edge_eV": 3.01, "share_on_the_guest": 0.52}, "atoms_within_3.6_Å_of_the_guest_xyz": "O -1.73 -0.56 0.83; O 1.45 -1.32 -0.62; O -0.78 1.79 -0.82; O -1.01 -1.02 -1.64; O 0.66 0.54 2.05; O 1.85 1.34 -0.20; Zr 0.67 -0.84 -2.74; Zr -2.86 -0.45 -1.02; O 0.22 -2.27 2.16; Zr 1.20 2.13 -2.04; Zr 2.20 1.87 1.74; O 0.31 3.07 1.36; Zr -1.77 2.83 0.69; Zr 3.34 -0.14 -0.75; O 2.35 0.37 -2.53; O -0.12 1.21 -3.37"}, "cell 3": {"from_its_crystal_eV": -1.97, "charge_correction_in_that_eV": 0.17, "film's_bonds_changed": {"broken": {"Zr–O": 17}, "made": {"Zr–O": 18}}, "neighbours_Å": "O 2.09, O 2.10, O 2.12, O 2.16, O 2.20, O 2.50", "guest's_Bader_charge_e": 1.94, "cell's_moment_μB": 1.0, "guest's_Hirshfeld_moment_μB": 0.81, "lowest_empty_level": {"over_the_film's_valence_edge_eV": 3.57, "share_on_the_guest": 0.4}, "atoms_within_3.6_Å_of_the_guest_xyz": "O 1.06 0.20 1.79; O 1.79 -0.85 -0.68; O -0.11 0.30 -2.10; O -0.50 -1.79 1.09; O -1.57 0.70 1.38; O 0.43 2.41 -0.50; Zr 0.74 -1.78 -2.22; Zr -1.32 2.03 -1.77; Zr -2.31 -1.17 2.05; O -2.95 0.76 -1.34; Zr -0.20 1.40 3.03; Zr 0.94 -1.96 2.86"}}}, "+3": {"mean_from_its_crystal_eV": {"r²SCAN": -2.64, "r²SCAN+rVV10": -2.83, "PBEsol": -2.33}, "mean_from_the_free_atom_eV": {"r²SCAN": -9.06, "r²SCAN+rVV10": -9.59, "PBEsol": -10.03, "HSE06": -9.28, "DD-PBE0": -9.25}, "r²SCAN_lowest_sites": {"cell 1": {"from_its_crystal_eV": -1.79, "charge_correction_in_that_eV": 0.71, "film's_bonds_changed": {"broken": {"Zr–O": 6}, "made": {"Zr–O": 4}}, "neighbours_Å": "O 2.04, O 2.10, O 2.19, O 2.19, O 2.25, O 2.27, O 2.33", "guest's_Bader_charge_e": 2.12, "cell's_moment_μB": 2.0, "guest's_Hirshfeld_moment_μB": 1.22, "highest_filled_level": {"over_the_film's_valence_edge_eV": 2.26, "share_on_the_guest": 0.56}, "atoms_within_3.6_Å_of_the_guest_xyz": "O -0.26 -0.68 -1.90; O 1.01 -0.14 1.84; O -1.19 1.34 1.25; O 1.78 0.92 -0.90; O -1.73 -1.09 0.95; O -0.70 1.74 -1.28; O 1.33 -1.84 -0.50; Zr -3.00 0.28 0.01; Zr -1.04 -0.10 2.85; Zr 2.05 -0.62 -2.30; Zr 2.97 1.06 0.86; O 1.67 2.75 0.74; Zr -1.28 0.79 -3.09; Zr -0.28 -2.78 -2.09; Zr 1.06 3.08 -1.31; Zr 0.01 3.02 1.92"}, "cell 2": {"from_its_crystal_eV": -3.14, "charge_correction_in_that_eV": 0.67, "film's_bonds_changed": {"broken": {"Zr–O": 10}, "made": {"Zr–O": 9}}, "neighbours_Å": "O 1.95, O 2.00, O 2.01, O 2.12, O 2.14, O 2.31", "guest's_Bader_charge_e": 2.3, "cell's_moment_μB": 0, "highest_filled_level": {"over_the_film's_valence_edge_eV": 2.39, "share_on_the_guest": 0.36}, "lowest_empty_level": {"over_the_film's_valence_edge_eV": 3.42, "share_on_the_guest": 0.37}, "atoms_within_3.6_Å_of_the_guest_xyz": "O -0.74 1.69 -0.63; O -1.73 -0.56 0.82; O 1.44 -1.29 -0.56; O -1.01 -0.99 -1.58; O 0.65 0.53 1.97; O 1.86 1.35 -0.21; Zr 0.66 -0.83 -2.72; Zr -2.90 -0.43 -1.01; O 0.22 -2.26 2.17; Zr 1.21 2.16 -2.05; Zr 2.21 1.88 1.75; O 0.29 3.09 1.40; Zr 3.36 -0.11 -0.74; O 2.33 0.37 -2.53; Zr -1.81 2.87 0.78; O -0.15 1.24 -3.33"}, "cell 3": {"from_its_crystal_eV": -2.99, "charge_correction_in_that_eV": 0.42, "film's_bonds_changed": {"broken": {"Zr–O": 18}, "made": {"Zr–O": 19}}, "neighbours_Å": "O 2.03, O 2.08, O 2.12, O 2.13, O 2.16, O 2.41", "guest's_Bader_charge_e": 2.15, "cell's_moment_μB": 2.0, "guest's_Hirshfeld_moment_μB": 1.25, "highest_filled_level": {"over_the_film's_valence_edge_eV": 2.25, "share_on_the_guest": 0.58}, "atoms_within_3.6_Å_of_the_guest_xyz": "O 1.06 0.17 1.73; O -0.21 0.14 -2.06; O 1.73 -0.96 -0.74; O -0.52 -1.84 0.94; O -1.57 0.65 1.34; O 0.41 2.31 -0.56; Zr -1.35 1.94 -1.83; Zr 0.75 -1.88 -2.30; Zr -2.32 -1.25 1.97; Zr -0.21 1.34 3.00; O -2.98 0.68 -1.38; Zr 0.94 -2.05 2.80"}}}, "+4": {"mean_from_its_crystal_eV": {"r²SCAN": -3.28, "r²SCAN+rVV10": -3.46, "PBEsol": -2.94}, "mean_from_the_free_atom_eV": {"r²SCAN": -9.7, "r²SCAN+rVV10": -10.22, "PBEsol": -10.64, "HSE06": -10.1, "DD-PBE0": -10.05}, "r²SCAN_lowest_sites": {"cell 1": {"from_its_crystal_eV": -2.23, "charge_correction_in_that_eV": 1.25, "film's_bonds_changed": {"broken": {"Zr–O": 6}, "made": {"Zr–O": 4}}, "neighbours_Å": "O 1.93, O 2.04, O 2.10, O 2.11, O 2.20, O 2.28, O 2.31", "guest's_Bader_charge_e": 2.48, "cell's_moment_μB": 1.0, "guest's_Hirshfeld_moment_μB": 0.63, "highest_filled_level": {"over_the_film's_valence_edge_eV": 1.48, "share_on_the_guest": 0.52}, "lowest_empty_level": {"over_the_film's_valence_edge_eV": 2.71, "share_on_the_guest": 0.52}, "atoms_within_3.6_Å_of_the_guest_xyz": "O -0.40 -0.68 -1.77; O 0.97 -0.18 1.79; O 1.71 0.88 -0.84; O -1.09 1.32 1.25; O -1.69 -1.07 0.92; O -0.71 1.76 -1.26; O 1.28 -1.85 -0.50; Zr -3.04 0.28 0.03; Zr -1.07 -0.07 2.91; Zr 2.06 -0.65 -2.29; O 1.66 2.73 0.76; Zr 3.01 1.06 0.87; Zr -1.33 0.81 -3.06; Zr -0.30 -2.81 -2.05; Zr 1.04 3.11 -1.28"}, "cell 2": {"from_its_crystal_eV": -3.92, "charge_correction_in_that_eV": 1.13, "film's_bonds_changed": {"broken": {"Zr–O": 10}, "made": {"Zr–O": 9}}, "neighbours_Å": "O 1.93, O 1.95, O 2.01, O 2.07, O 2.16, O 2.36", "guest's_Bader_charge_e": 2.53, "cell's_moment_μB": 1.0, "guest's_Hirshfeld_moment_μB": 0.56, "highest_filled_level": {"over_the_film's_valence_edge_eV": 1.96, "share_on_the_guest": 0.46}, "lowest_empty_level": {"over_the_film's_valence_edge_eV": 3.11, "share_on_the_guest": 0.46}, "atoms_within_3.6_Å_of_the_guest_xyz": "O -0.76 1.63 -0.69; O -1.73 -0.52 0.72; O 1.43 -1.24 -0.67; O 0.67 0.60 1.86; O -0.97 -0.93 -1.69; O 1.86 1.41 -0.35; O 0.20 -2.15 2.01; Zr 0.65 -0.85 -2.89; Zr -2.88 -0.35 -1.14; Zr 2.22 1.98 1.60; O 0.31 3.15 1.27; Zr 1.30 2.28 -2.24; O 2.24 0.40 -2.63; Zr 3.37 -0.06 -0.84; Zr -1.79 2.93 0.65; Zr 0.58 -0.75 3.40"}, "cell 3": {"from_its_crystal_eV": -3.68, "charge_correction_in_that_eV": 0.77, "film's_bonds_changed": {"broken": {"Zr–O": 19}, "made": {"Zr–O": 20}}, "neighbours_Å": "O 2.02, O 2.02, O 2.03, O 2.05, O 2.08, O 2.20", "guest's_Bader_charge_e": 2.53, "cell's_moment_μB": 1.0, "guest's_Hirshfeld_moment_μB": 0.61, "highest_filled_level": {"over_the_film's_valence_edge_eV": 1.87, "share_on_the_guest": 0.5}, "lowest_empty_level": {"over_the_film's_valence_edge_eV": 2.89, "share_on_the_guest": 0.55}, "atoms_within_3.6_Å_of_the_guest_xyz": "O 1.05 0.13 1.72; O -0.43 -0.11 -1.97; O 1.59 -1.02 -0.75; O -1.55 0.55 1.24; O -0.59 -1.84 0.78; O 0.36 2.10 -0.57; Zr -1.44 1.80 -1.87; Zr 0.65 -1.97 -2.39; Zr -0.24 1.32 2.95; Zr -2.37 -1.34 1.93; O -3.09 0.60 -1.41; Zr 0.91 -2.10 2.77"}}}, "+5": {"mean_from_its_crystal_eV": {"r²SCAN": -3.78, "r²SCAN+rVV10": -3.95, "PBEsol": -3.54}, "mean_from_the_free_atom_eV": {"r²SCAN": -10.2, "r²SCAN+rVV10": -10.71, "PBEsol": -11.24, "HSE06": -10.84, "DD-PBE0": -10.76}, "r²SCAN_lowest_sites": {"cell 1": {"from_its_crystal_eV": -2.98, "charge_correction_in_that_eV": 1.66, "film's_bonds_changed": {"broken": {"Zr–O": 12}, "made": {"Zr–O": 7}}, "neighbours_Å": "O 1.93, O 1.94, O 1.96, O 2.00, O 2.01, O 2.16", "guest's_Bader_charge_e": 2.81, "cell's_moment_μB": 0, "lowest_empty_level": {"over_the_film's_valence_edge_eV": 2.85, "share_on_the_guest": 0.53}, "atoms_within_3.6_Å_of_the_guest_xyz": "O 1.59 0.68 -0.87; O -1.55 -0.67 -0.96; O 1.01 -0.44 1.62; O 0.65 -1.72 -0.77; O -1.18 0.88 1.36; O -0.77 1.65 -1.17; O 1.42 2.44 0.84; Zr 2.83 0.76 0.98; Zr 1.82 -1.10 -2.41; O -2.48 -1.42 1.51; O 0.37 0.18 -3.30; Zr -1.69 0.57 -2.81; Zr 0.76 3.09 -1.09; Zr -3.37 -0.17 0.14; Zr -0.22 2.75 2.15; Zr -0.93 -2.89 -1.77; Zr -1.59 -0.44 3.11"}, "cell 2": {"from_its_crystal_eV": -4.24, "charge_correction_in_that_eV": 1.75, "film's_bonds_changed": {"broken": {"Zr–O": 10}, "made": {"Zr–O": 9}}, "neighbours_Å": "O 1.85, O 1.89, O 1.97, O 1.97, O 2.19, O 2.38, O 2.88", "guest's_Bader_charge_e": 2.85, "cell's_moment_μB": 0, "lowest_empty_level": {"over_the_film's_valence_edge_eV": 2.81, "share_on_the_guest": 0.49}, "atoms_within_3.6_Å_of_the_guest_xyz": "O -1.75 -0.31 0.50; O -0.53 1.65 -0.75; O 1.48 -0.95 -0.88; O 0.79 0.84 1.60; O -0.87 -0.72 -1.88; O 0.16 -1.72 1.64; O 2.14 1.81 -0.65; Zr -2.82 -0.11 -1.42; Zr 0.68 -0.64 -3.17; Zr 0.66 -0.48 3.21; Zr 2.35 2.27 1.30; O 0.42 3.41 1.00; Zr -1.67 3.15 0.40"}, "cell 3": {"from_its_crystal_eV": -4.14, "charge_correction_in_that_eV": 1.2, "film's_bonds_changed": {"broken": {"Zr–O": 19}, "made": {"Zr–O": 20}}, "neighbours_Å": "O 1.92, O 1.96, O 1.97, O 2.02, O 2.05, O 2.09", "guest's_Bader_charge_e": 2.88, "cell's_moment_μB": 0, "lowest_empty_level": {"over_the_film's_valence_edge_eV": 2.71, "share_on_the_guest": 0.47}, "atoms_within_3.6_Å_of_the_guest_xyz": "O -0.71 -0.24 -1.77; O 0.99 0.13 1.69; O 1.51 -1.01 -0.76; O 0.19 1.93 -0.56; O -1.58 0.54 1.18; O -0.66 -1.83 0.74; Zr -1.63 1.80 -1.90; Zr 0.55 -1.99 -2.41; Zr -0.34 1.34 2.91; Zr -2.44 -1.33 1.90; Zr 0.82 -2.11 2.77"}}}}, "charges_with_no_value": {"0": "In r²SCAN an electron lies in the film, away from the guest, in most or all of the cells."}, "doubts": ["Some of these results are doubtful; see the notes after them."], "notes_on_the_results": {"doubts": ["At charge +1 in cell 2, the charge may only just stay at the guest, as it didn't in the search's first look, which can have been at another site.", "At charge +1, the cells' sites rank quite differently in PBEsol than in r²SCAN, so the mean there is probably too high, and its levels unsure.", "At charge +2 in cell 2, the charge may only just stay at the guest, as it didn't in the search's first look, which can have been at another site.", "At charge +5, the cells' sites rank quite differently in HSE06 and DD-PBE0 than in r²SCAN, so the mean there is probably too high, and its levels unsure."]}, "run_times": ["the guest's starting places, by geometry alone, 3 runs: 5 to 6 s each on 4 vCPUs (AMD EPYC 9755).", "relaxations with a learned potential, and not DFT, 36 runs (109 atoms): 5 to 21 s each on one shared H100.", "relaxations at each charge, in r²SCAN at the searches' cutoff, in our DFT code, 3 runs (109 atoms): 125 to 256 s each on one H100.", "relaxations at each charge, in r²SCAN at the searches' cutoff, in our DFT code, 15 runs (109 atoms): 287 to 2,092 s each on 4 vCPUs (AMD EPYC 9755).", "single points in r²SCAN, then r²SCAN+rVV10, then PBEsol, with the search for lower states, in our DFT code, 18 runs (108 to 109 atoms): 92 to 1,134 s each on 8 vCPUs (AMD EPYC, AMD EPYC 9755).", "single points in HSE06, then DD-PBE0, with the search for lower states, in our DFT code, 3 runs (108 atoms): 14 to 18 s each on one H200.", "relaxations of the film with the guest taken out, in r²SCAN at the searches' cutoff, in our DFT code, 13 runs (108 atoms): 144 to 740 s each on 4 vCPUs (AMD EPYC 9755).", "single points in r²SCAN, with the search for lower states, in our DFT code, 13 runs (108 atoms): 109 to 526 s each on 8 vCPUs (AMD EPYC 9755).", "single points in HSE06, then DD-PBE0, with the search for lower states, in our DFT code, 15 runs (109 atoms): 15 to 74 s each on one H100.", "the free atom in r²SCAN, in our DFT code (1 atoms): 62 s on 8 vCPUs (AMD EPYC).", "the free atom in r²SCAN+rVV10, in our DFT code (1 atoms): 88 s on 8 vCPUs (AMD EPYC).", "the free atom in PBEsol, in our DFT code (1 atoms): 135 s on 8 vCPUs (AMD EPYC).", "the free atom in HSE06, in our DFT code (1 atoms): 79 s on 8 vCPUs (AMD EPYC).", "the free atom in DD-PBE0, in our DFT code (1 atoms): 135 s on 8 vCPUs (AMD EPYC 9755).", "the guest's own crystal, relaxed in r²SCAN, in our DFT code (1 atoms): 11 s on 8 vCPUs (AMD EPYC).", "the guest's own crystal, relaxed in r²SCAN+rVV10, in our DFT code (1 atoms): 13 s on 8 vCPUs (AMD EPYC).", "the guest's own crystal, relaxed in PBEsol, in our DFT code (1 atoms): 10 s on 8 vCPUs (AMD EPYC)."]}